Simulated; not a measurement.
{"material": "amorphous Ta₀.₇Dy₀.₃O₂.₂ on 4H-SiC", "family": "amorphous insulators on GaN and silicon carbide", "design": {"channel": "4H-SiC", "host": "Ta", "guest": "Dy", "share": 0.3, "nitrogen": 0}, "what": "one periodic stack of amorphous Ta₀.₇Dy₀.₃O₂.₂ and 4H-SiC(0001), with two interfaces", "formula": "Dy9Ta21C120H24O78Si120", "method": "Quenched from the melt with the learned potential PET-MAD, and partly relaxed in r²SCAN (our DFT code) with the channel's inner planes held. The barriers use this stack's line-up, HSE06 edges for the channel, and dielectric-dependent PBE0 edges for the vibrating glass. The channel is two mirrored halves, whose backs are capped with hydrogen and face each other across a gap.", "check_against_measurements": {"summary": "Barriers for holes were compared with 18 photoemission values from three groups, mostly of simple oxides on GaN. A change of insulator within one group's values was 0.63 eV off, against 1.03 eV for predicting no change, but among the metal oxides alone it was hardly better than predicting no change. Barriers for electrons failed the same check (1.6 eV off, no better than no change), and oxynitrides, the interface's own dipole and the other properties are unchecked.", "properties": {"barrier for holes": {"bar": "missed, with an error in a change of 0.63 eV, where 0.5 was allowed and predicting no change gives 1.03", "least_change_taken_as_resolved": "0.65 eV"}}, "failed": {"barrier for electrons": "an error in a change of 1.63 eV, against a bar of 0.50 and 1.60 for predicting no change"}}, "known_limit": "Against 12 measured cases on GaN and SiC, ten of this method's conduction edges were within about 0.8 eV, as often high as low. MgO's was about 3 eV too low, and that of an oxide of Al and Ti 1.5 eV too high. So a change in the barrier for electrons between insulators was no better than predicting none. Where our DFT code holds a lanthanide's 4f shell in the core, it uses pslibrary's PAW files with an added f projector. That projector was set by agreement with VASP, so a repeat in VASP isn't wholly independent.", "caveats": ["The learned potential treated Dy as Y. DFT has Dy with its 4f shell in the core, so the edges leave out any 4f levels.", "By our own rule, a cell is partly crystallised if its cations' strongest Bragg peak is over half a perfect crystal's. Glassy ones have 0.15 to 0.4 of it, and some lie between.", "The hybrid's gaps of these glasses can miss those of real films by about 2 eV either way. Silica's is 9.9 eV against a measured 8.9 (Afanas'ev and Stesmans, 2000), and MgO's barriers on GaN are 2.3 eV for holes and 0.1 for electrons, against a measured 1.2 and 2.8 (Supardan and colleagues, 2019)."], "quench_ps": 14.1, "partly_crystallised": false, "strongest_bragg_peak_of_the_cations": 0.258, "barriers_ev": {"electrons": 0.269, "holes": 2.431}, "r2scan_gap_at_one_k_point_ev": 2.342, "largest_force_left_ev_angstrom": 0.105, "structure_from_learned_potential": {"lattice_angstrom": [[9.228, 5.328, 0.0], [-9.228, 5.328, 0.0], [0.0, 0.0, 45.153]], "sites_fractional": [["Si", 0.9971, 0.4962, 0.6084], ["Si", 0.1641, 0.8338, 0.6055], ["Si", 0.0015, 0.9996, 0.6086], ["Si", 0.1698, 0.3409, 0.6073], ["Si", 0.3302, 0.6698, 0.6045], ["Si", 0.3337, 0.1688, 0.6081], ["Si", 0.4993, 0.5048, 0.6079], ["Si", 0.6631, 0.8356, 0.6074], ["Si", 0.5016, 0.0013, 0.6063], ["Si", 0.6707, 0.3349, 0.609], ["Si", 0.8344, 0.6715, 0.6078], ["Si", 0.8347, 0.1656, 0.6057], ["C", 0.161, 0.665, 0.5926], ["C", 0.3339, 0.0022, 0.5935], ["C", 0.1669, 0.1698, 0.5945], ["C", 0.3342, 0.5033, 0.5923], ["C", 0.4993, 0.8355, 0.5921], ["C", 0.5021, 0.336, 0.5948], ["C", 0.667, 0.6696, 0.5938], ["C", 0.834, 0.998, 0.5935], ["C", 0.6676, 0.1687, 0.5928], ["C", 0.8335, 0.5026, 0.5944], ["C", 0.9987, 0.8352, 0.5924], ["C", 0.0016, 0.3346, 0.5927], ["Si", 0.1647, 0.6657, 0.551], ["Si", 0.3336, 0.0007, 0.5514], ["Si", 0.1664, 0.1672, 0.5519], ["Si", 0.3335, 0.5001, 0.5509], ["Si", 0.5003, 0.8339, 0.5507], ["Si", 0.5006, 0.3338, 0.5521], ["Si", 0.6668, 0.6672, 0.5517], ["Si", 0.8337, 0.9992, 0.5515], ["Si", 0.6666, 0.1673, 0.5512], ["Si", 0.8333, 0.5004, 0.5519], ["Si", 0.9992, 0.8336, 0.5511], ["Si", 0.0006, 0.3339, 0.5512], ["C", 0.1667, 0.5, 0.5373], ["C", 0.3333, 0.8333, 0.5373], ["C", 0.1667, 1.0, 0.5373], ["C", 0.3333, 0.3333, 0.5373], ["C", 0.5, 0.6667, 0.5373], ["C", 0.5, 0.1667, 0.5373], ["C", 0.6667, 0.5, 0.5373], ["C", 0.8333, 0.8333, 0.5373], ["C", 0.6667, 1.0, 0.5373], ["C", 0.8333, 0.3333, 0.5373], ["C", 0.0, 0.6667, 0.5373], ["C", 0.0, 0.1667, 0.5373], ["Si", 0.1667, 0.5, 0.4954], ["Si", 0.3333, 0.8333, 0.4954], ["Si", 0.1667, 1.0, 0.4954], ["Si", 0.3333, 0.3333, 0.4954], ["Si", 0.5, 0.6667, 0.4954], ["Si", 0.5, 0.1667, 0.4954], ["Si", 0.6667, 0.5, 0.4954], ["Si", 0.8333, 0.8333, 0.4954], ["Si", 0.6667, 1.0, 0.4954], ["Si", 0.8333, 0.3333, 0.4954], ["Si", 0.0, 0.6667, 0.4954], ["Si", 0.0, 0.1667, 0.4954], ["C", 0.1667, 0.6667, 0.4814], ["C", 0.3333, 0.0, 0.4814], ["C", 0.1667, 0.1667, 0.4814], ["C", 0.3333, 0.5, 0.4814], ["C", 0.5, 0.8333, 0.4814], ["C", 0.5, 0.3333, 0.4814], ["C", 0.6667, 0.6667, 0.4814], ["C", 0.8333, 0.0, 0.4814], ["C", 0.6667, 0.1667, 0.4814], ["C", 0.8333, 0.5, 0.4814], ["C", 0.0, 0.8333, 0.4814], ["C", 0.0, 0.3333, 0.4814], ["Si", 0.1667, 0.6667, 0.4396], ["Si", 0.3333, 0.0, 0.4396], ["Si", 0.1667, 0.1667, 0.4396], ["Si", 0.3333, 0.5, 0.4396], ["Si", 0.5, 0.8333, 0.4396], ["Si", 0.5, 0.3333, 0.4396], ["Si", 0.6667, 0.6667, 0.4396], ["Si", 0.8333, 0.0, 0.4396], ["Si", 0.6667, 0.1667, 0.4396], ["Si", 0.8333, 0.5, 0.4396], ["Si", 0.0, 0.8333, 0.4396], ["Si", 0.0, 0.3333, 0.4396], ["C", 1.0, 0.5, 0.4258], ["C", 0.1667, 0.8333, 0.4258], ["C", 0.0, 0.0, 0.4258], ["C", 0.1667, 0.3333, 0.4258], ["C", 0.3333, 0.6667, 0.4258], ["C", 0.3333, 0.1667, 0.4258], ["C", 0.5, 0.5, 0.4258], ["C", 0.6667, 0.8333, 0.4258], ["C", 0.5, 1.0, 0.4258], ["C", 0.6667, 0.3333, 0.4258], ["C", 0.8333, 0.6667, 0.4258], ["C", 0.8333, 0.1667, 0.4258], ["Si", 1.0, 0.5, 0.3839], ["Si", 0.1667, 0.8333, 0.3839], ["Si", 0.0, 0.0, 0.3839], ["Si", 0.1667, 0.3333, 0.3839], ["Si", 0.3333, 0.6667, 0.3839], ["Si", 0.3333, 0.1667, 0.3839], ["Si", 0.5, 0.5, 0.3839], ["Si", 0.6667, 0.8333, 0.3839], ["Si", 0.5, 1.0, 0.3839], ["Si", 0.6667, 0.3333, 0.3839], ["Si", 0.8333, 0.6667, 0.3839], ["Si", 0.8333, 0.1667, 0.3839], ["C", 0.1667, 0.6667, 0.3699], ["C", 0.3333, 0.0, 0.3699], ["C", 0.1667, 0.1667, 0.3699], ["C", 0.3333, 0.5, 0.3699], ["C", 0.5, 0.8333, 0.3699], ["C", 0.5, 0.3333, 0.3699], ["C", 0.6667, 0.6667, 0.3699], ["C", 0.8333, 0.0, 0.3699], ["C", 0.6667, 0.1667, 0.3699], ["C", 0.8333, 0.5, 0.3699], ["C", 0.0, 0.8333, 0.3699], ["C", 0.0, 0.3333, 0.3699], ["H", 0.1667, 0.6667, 0.3462], ["H", 0.3333, 0.0, 0.3462], ["H", 0.1667, 0.1667, 0.3462], ["H", 0.3333, 0.5, 0.3462], ["H", 0.5, 0.8333, 0.3462], ["H", 0.5, 0.3333, 0.3462], ["H", 0.6667, 0.6667, 0.3462], ["H", 0.8333, 0.0, 0.3462], ["H", 0.6667, 0.1667, 0.3462], ["H", 0.8333, 0.5, 0.3462], ["H", 0.0, 0.8333, 0.3462], ["H", 0.0, 0.3333, 0.3462], ["Si", 0.9987, 0.5025, 0.001], ["Si", 0.1591, 0.8358, 0.9994], ["Si", 0.9954, 0.9988, 0.9999], ["Si", 0.1651, 0.3356, 0.9998], ["Si", 0.331, 0.6653, 0.001], ["Si", 0.3303, 0.1713, 0.999], ["Si", 0.5008, 0.5032, 0.0008], ["Si", 0.6668, 0.8371, 0.0007], ["Si", 0.4905, 0.9927, 0.9988], ["Si", 0.6699, 0.3368, 0.9989], ["Si", 0.8319, 0.6705, 0.002], ["Si", 0.8329, 0.165, 0.9993], ["C", 0.1652, 0.6701, 0.0137], ["C", 0.3292, 0.0026, 0.0126], ["C", 0.1633, 0.1677, 0.0132], ["C", 0.3322, 0.4991, 0.0145], ["C", 0.4973, 0.8324, 0.0142], ["C", 0.5012, 0.3348, 0.013], ["C", 0.6641, 0.6685, 0.0144], ["C", 0.8331, 0.0021, 0.0148], ["C", 0.6629, 0.1645, 0.0117], ["C", 0.8327, 0.5016, 0.0144], ["C", 0.9976, 0.8361, 0.0153], ["C", 0.9982, 0.3344, 0.0135], ["Si", 0.1663, 0.6676, 0.0557], ["Si", 0.3325, 0.0006, 0.0551], ["Si", 0.1659, 0.1667, 0.0554], ["Si", 0.3332, 0.4997, 0.056], ["Si", 0.4996, 0.8333, 0.0558], ["Si", 0.5004, 0.3333, 0.0553], ["Si", 0.666, 0.6671, 0.056], ["Si", 0.8336, 0.0005, 0.056], ["Si", 0.6657, 0.1659, 0.0548], ["Si", 0.8332, 0.5, 0.056], ["Si", 1.0, 0.8342, 0.0563], ["Si", 0.9997, 0.3332, 0.0556], ["C", 0.1667, 0.5, 0.0696], ["C", 0.3333, 0.8333, 0.0696], ["C", 0.1667, 1.0, 0.0696], ["C", 0.3333, 0.3333, 0.0696], ["C", 0.5, 0.6667, 0.0696], ["C", 0.5, 0.1667, 0.0696], ["C", 0.6667, 0.5, 0.0696], ["C", 0.8333, 0.8333, 0.0696], ["C", 0.6667, 1.0, 0.0696], ["C", 0.8333, 0.3333, 0.0696], ["C", 0.0, 0.6667, 0.0696], ["C", 0.0, 0.1667, 0.0696], ["Si", 0.1667, 0.5, 0.1115], ["Si", 0.3333, 0.8333, 0.1115], ["Si", 0.1667, 1.0, 0.1115], ["Si", 0.3333, 0.3333, 0.1115], ["Si", 0.5, 0.6667, 0.1115], ["Si", 0.5, 0.1667, 0.1115], ["Si", 0.6667, 0.5, 0.1115], ["Si", 0.8333, 0.8333, 0.1115], ["Si", 0.6667, 1.0, 0.1115], ["Si", 0.8333, 0.3333, 0.1115], ["Si", 0.0, 0.6667, 0.1115], ["Si", 0.0, 0.1667, 0.1115], ["C", 0.1667, 0.6667, 0.1255], ["C", 0.3333, 0.0, 0.1255], ["C", 0.1667, 0.1667, 0.1255], ["C", 0.3333, 0.5, 0.1255], ["C", 0.5, 0.8333, 0.1255], ["C", 0.5, 0.3333, 0.1255], ["C", 0.6667, 0.6667, 0.1255], ["C", 0.8333, 0.0, 0.1255], ["C", 0.6667, 0.1667, 0.1255], ["C", 0.8333, 0.5, 0.1255], ["C", 0.0, 0.8333, 0.1255], ["C", 0.0, 0.3333, 0.1255], ["Si", 0.1667, 0.6667, 0.1673], ["Si", 0.3333, 0.0, 0.1673], ["Si", 0.1667, 0.1667, 0.1673], ["Si", 0.3333, 0.5, 0.1673], ["Si", 0.5, 0.8333, 0.1673], ["Si", 0.5, 0.3333, 0.1673], ["Si", 0.6667, 0.6667, 0.1673], ["Si", 0.8333, 0.0, 0.1673], ["Si", 0.6667, 0.1667, 0.1673], ["Si", 0.8333, 0.5, 0.1673], ["Si", 0.0, 0.8333, 0.1673], ["Si", 0.0, 0.3333, 0.1673], ["C", 1.0, 0.5, 0.1811], ["C", 0.1667, 0.8333, 0.1811], ["C", 0.0, 0.0, 0.1811], ["C", 0.1667, 0.3333, 0.1811], ["C", 0.3333, 0.6667, 0.1811], ["C", 0.3333, 0.1667, 0.1811], ["C", 0.5, 0.5, 0.1811], ["C", 0.6667, 0.8333, 0.1811], ["C", 0.5, 1.0, 0.1811], ["C", 0.6667, 0.3333, 0.1811], ["C", 0.8333, 0.6667, 0.1811], ["C", 0.8333, 0.1667, 0.1811], ["Si", 1.0, 0.5, 0.223], ["Si", 0.1667, 0.8333, 0.223], ["Si", 0.0, 0.0, 0.223], ["Si", 0.1667, 0.3333, 0.223], ["Si", 0.3333, 0.6667, 0.223], ["Si", 0.3333, 0.1667, 0.223], ["Si", 0.5, 0.5, 0.223], ["Si", 0.6667, 0.8333, 0.223], ["Si", 0.5, 1.0, 0.223], ["Si", 0.6667, 0.3333, 0.223], ["Si", 0.8333, 0.6667, 0.223], ["Si", 0.8333, 0.1667, 0.223], ["C", 0.1667, 0.6667, 0.237], ["C", 0.3333, 0.0, 0.237], ["C", 0.1667, 0.1667, 0.237], ["C", 0.3333, 0.5, 0.237], ["C", 0.5, 0.8333, 0.237], ["C", 0.5, 0.3333, 0.237], ["C", 0.6667, 0.6667, 0.237], ["C", 0.8333, 0.0, 0.237], ["C", 0.6667, 0.1667, 0.237], ["C", 0.8333, 0.5, 0.237], ["C", 0.0, 0.8333, 0.237], ["C", 0.0, 0.3333, 0.237], ["H", 0.1667, 0.6667, 0.2607], ["H", 0.3333, 0.0, 0.2607], ["H", 0.1667, 0.1667, 0.2607], ["H", 0.3333, 0.5, 0.2607], ["H", 0.5, 0.8333, 0.2607], ["H", 0.5, 0.3333, 0.2607], ["H", 0.6667, 0.6667, 0.2607], ["H", 0.8333, 0.0, 0.2607], ["H", 0.6667, 0.1667, 0.2607], ["H", 0.8333, 0.5, 0.2607], ["H", 0.0, 0.8333, 0.2607], ["H", 0.0, 0.3333, 0.2607], ["O", 0.9808, 0.9846, 0.9632], ["O", 0.1594, 0.2375, 0.7325], ["Ta", 0.8213, 0.8725, 0.8238], ["O", 0.4572, 0.3183, 0.7665], ["O", 0.9366, 0.9379, 0.8557], ["O", 0.9042, 0.2112, 0.838], ["O", 0.4554, 0.9562, 0.9636], ["O", 0.4397, 0.329, 0.9061], ["Ta", 0.9733, 0.8172, 0.9372], ["O", 0.4659, 0.714, 0.6883], ["O", 0.6473, 0.8383, 0.6436], ["O", 0.6167, 0.9543, 0.9197], ["O", 0.8569, 0.1444, 0.7527], ["Ta", 0.2965, 0.5478, 0.6723], ["O", 0.679, 0.4341, 0.8266], ["O", 0.186, 0.0211, 0.7694], ["O", 0.1501, 0.8322, 0.6412], ["O", 0.3166, 0.6471, 0.9653], ["O", 0.2257, 0.1351, 0.8517], ["O", 0.22, 0.7094, 0.9202], ["O", 0.679, 0.8554, 0.9653], ["O", 0.968, 0.0518, 0.7995], ["O", 0.3157, 0.4986, 0.8478], ["Ta", 0.2289, 0.1332, 0.807], ["Dy", 0.2298, 0.5034, 0.8026], ["O", 0.6877, 0.141, 0.6869], ["O", 0.7899, 0.803, 0.7553], ["O", 0.3116, 0.9464, 0.8564], ["O", 0.8655, 0.1355, 0.9001], ["O", 0.3139, 0.4956, 0.7562], ["Ta", 0.7949, 0.9977, 0.9345], ["O", 0.2353, 0.3027, 0.802], ["O", 0.1237, 0.7728, 0.6957], ["Dy", 0.495, 0.985, 0.8168], ["O", 0.3047, 0.8598, 0.7744], ["O", 0.1678, 0.5335, 0.6992], ["O", 0.4361, 0.9536, 0.699], ["O", 0.8374, 0.163, 0.6411], ["O", 0.4951, 0.5202, 0.6437], ["Dy", 0.6434, 0.664, 0.677], ["O", 0.9835, 0.4682, 0.6445], ["O", 0.0051, 0.7314, 0.7511], ["O", 0.7117, 0.313, 0.9003], ["O", 0.8992, 0.4358, 0.8555], ["Ta", 0.5799, 0.9302, 0.6775], ["O", 0.0095, 0.3639, 0.786], ["Ta", 0.131, 0.9296, 0.8643], ["O", 0.326, 0.1981, 0.9629], ["Ta", 0.8191, 0.2364, 0.8718], ["O", 0.0739, 0.981, 0.6997], ["O", 0.3945, 0.7467, 0.821], ["O", 0.2874, 0.4696, 0.9153], ["O", 0.9886, 0.4138, 0.9131], ["O", 0.1763, 0.351, 0.963], ["O", 0.7267, 0.9109, 0.6978], ["Dy", 0.9084, 0.0065, 0.7272], ["O", 1.0, 0.4994, 0.9641], ["O", 0.8412, 0.8627, 0.9177], ["O", 0.7528, 0.4816, 0.7676], ["O", 0.6287, 0.1255, 0.8564], ["Ta", 0.018, 0.8187, 0.6716], ["O", 0.8401, 0.6885, 0.6447], ["O", 0.4303, 0.778, 0.8868], ["O", 0.6769, 0.1942, 0.7917], ["O", 0.4283, 0.1679, 0.8135], ["O", 0.987, 0.7186, 0.8614], ["Ta", 0.1197, 0.811, 0.7844], ["O", 0.3132, 0.6701, 0.6401], ["Ta", 0.7859, 0.643, 0.7406], ["O", 0.5063, 0.9987, 0.6428], ["O", 0.5919, 0.5366, 0.7254], ["Ta", 0.3583, 0.3608, 0.9384], ["Dy", 0.5045, 0.1779, 0.6746], ["O", 0.4979, 0.4991, 0.9637], ["Ta", 0.8335, 0.436, 0.9302], ["O", 0.8472, 0.71, 0.701], ["Dy", 0.1786, 0.1938, 0.6765], ["Ta", 0.8725, 0.3068, 0.673], ["Ta", 0.6118, 0.3304, 0.7908], ["Dy", 0.4679, 0.1926, 0.8734], ["O", 0.0163, 0.9942, 0.6451], ["O", 0.4117, 0.0414, 0.9092], ["O", 0.6824, 0.3296, 0.6454], ["Ta", 0.3618, 0.372, 0.7356], ["O", 0.8948, 0.6218, 0.918], ["O", 0.1316, 0.8373, 0.9637], ["O", 0.84, 0.1555, 0.9631], ["O", 0.7028, 0.9675, 0.8099], ["O", 0.8469, 0.7173, 0.8103], ["Dy", 0.0349, 0.3732, 0.7341], ["Ta", 0.8959, 0.5798, 0.8331], ["O", 0.1136, 0.9246, 0.9058], ["O", 0.9835, 0.2331, 0.6924], ["Ta", 0.4515, 0.6863, 0.8545], ["O", 0.3536, 0.4228, 0.6937], ["O", 0.0582, 0.6306, 0.8075], ["Ta", 0.8678, 0.1625, 0.7947], ["O", 0.1865, 0.3641, 0.6441], ["O", 0.8746, 0.4036, 0.7075], ["O", 0.6453, 0.7392, 0.8455], ["O", 0.3659, 0.1905, 0.7093], ["Dy", 0.2588, 0.9552, 0.724], ["O", 0.836, 0.682, 0.9665], ["Ta", 0.4151, 0.8875, 0.9232], ["O", 0.1134, 0.9161, 0.8185], ["O", 0.6969, 0.3581, 0.9626], ["O", 0.3344, 0.1699, 0.6447], ["Ta", 0.1709, 0.5282, 0.9352]]}, "structure_after_r2scan": {"lattice_angstrom": [[9.228, 5.328, 0.0], [-9.228, 5.328, 0.0], [0.0, 0.0, 45.153]], "sites_fractional": [["Si", 0.9979, 0.4965, 0.6077], ["Si", 0.1659, 0.8338, 0.6051], ["Si", 0.0016, 0.9981, 0.6082], ["Si", 0.1707, 0.3393, 0.6072], ["Si", 0.3302, 0.6674, 0.6052], ["Si", 0.3334, 0.1676, 0.6088], ["Si", 0.4993, 0.5042, 0.608], ["Si", 0.6653, 0.836, 0.6071], ["Si", 0.5027, 0.9996, 0.6069], ["Si", 0.6701, 0.3334, 0.6091], ["Si", 0.8359, 0.6705, 0.6066], ["Si", 0.8352, 0.166, 0.6058], ["C", 0.1629, 0.665, 0.5927], ["C", 0.3357, 0.0022, 0.5938], ["C", 0.1673, 0.1684, 0.5946], ["C", 0.3348, 0.5024, 0.5924], ["C", 0.4993, 0.8335, 0.5927], ["C", 0.5018, 0.3354, 0.5954], ["C", 0.6676, 0.669, 0.5939], ["C", 0.8348, 0.9986, 0.5935], ["C", 0.6676, 0.1677, 0.593], ["C", 0.8333, 0.5009, 0.5942], ["C", 0.0002, 0.8346, 0.592], ["C", 0.0024, 0.3343, 0.5928], ["Si", 0.1651, 0.6656, 0.551], ["Si", 0.3341, 0.0009, 0.5515], ["Si", 0.1666, 0.1669, 0.5519], ["Si", 0.3335, 0.5001, 0.551], ["Si", 0.5, 0.8335, 0.551], ["Si", 0.5005, 0.3336, 0.5523], ["Si", 0.6667, 0.6671, 0.5516], ["Si", 0.8338, 0.9993, 0.5515], ["Si", 0.6664, 0.167, 0.5514], ["Si", 0.8331, 0.4998, 0.5517], ["Si", 0.9995, 0.8336, 0.5509], ["Si", 0.0008, 0.3337, 0.5512], ["C", 0.1667, 0.5, 0.5373], ["C", 0.3333, 0.8333, 0.5373], ["C", 0.1667, 1.0, 0.5373], ["C", 0.3333, 0.3333, 0.5373], ["C", 0.5, 0.6667, 0.5373], ["C", 0.5, 0.1667, 0.5373], ["C", 0.6667, 0.5, 0.5373], ["C", 0.8333, 0.8333, 0.5373], ["C", 0.6667, 1.0, 0.5373], ["C", 0.8333, 0.3333, 0.5373], ["C", 0.0, 0.6667, 0.5373], ["C", 0.0, 0.1667, 0.5373], ["Si", 0.1667, 0.5, 0.4954], ["Si", 0.3333, 0.8333, 0.4954], ["Si", 0.1667, 1.0, 0.4954], ["Si", 0.3333, 0.3333, 0.4954], ["Si", 0.5, 0.6667, 0.4954], ["Si", 0.5, 0.1667, 0.4954], ["Si", 0.6667, 0.5, 0.4954], ["Si", 0.8333, 0.8333, 0.4954], ["Si", 0.6667, 1.0, 0.4954], ["Si", 0.8333, 0.3333, 0.4954], ["Si", 0.0, 0.6667, 0.4954], ["Si", 0.0, 0.1667, 0.4954], ["C", 0.1667, 0.6667, 0.4814], ["C", 0.3333, 0.0, 0.4814], ["C", 0.1667, 0.1667, 0.4814], ["C", 0.3333, 0.5, 0.4814], ["C", 0.5, 0.8333, 0.4814], ["C", 0.5, 0.3333, 0.4814], ["C", 0.6667, 0.6667, 0.4814], ["C", 0.8333, 0.0, 0.4814], ["C", 0.6667, 0.1667, 0.4814], ["C", 0.8333, 0.5, 0.4814], ["C", 0.0, 0.8333, 0.4814], ["C", 0.0, 0.3333, 0.4814], ["Si", 0.1667, 0.6667, 0.4396], ["Si", 0.3333, 0.0, 0.4396], ["Si", 0.1667, 0.1667, 0.4396], ["Si", 0.3333, 0.5, 0.4396], ["Si", 0.5, 0.8333, 0.4396], ["Si", 0.5, 0.3333, 0.4396], ["Si", 0.6667, 0.6667, 0.4396], ["Si", 0.8333, 0.0, 0.4396], ["Si", 0.6667, 0.1667, 0.4396], ["Si", 0.8333, 0.5, 0.4396], ["Si", 0.0, 0.8333, 0.4396], ["Si", 0.0, 0.3333, 0.4396], ["C", 1.0, 0.5, 0.4258], ["C", 0.1667, 0.8333, 0.4258], ["C", 0.0, 0.0, 0.4258], ["C", 0.1667, 0.3333, 0.4258], ["C", 0.3333, 0.6667, 0.4258], ["C", 0.3333, 0.1667, 0.4258], ["C", 0.5, 0.5, 0.4258], ["C", 0.6667, 0.8333, 0.4258], ["C", 0.5, 1.0, 0.4258], ["C", 0.6667, 0.3333, 0.4258], ["C", 0.8333, 0.6667, 0.4258], ["C", 0.8333, 0.1667, 0.4258], ["Si", 1.0, 0.5, 0.3839], ["Si", 0.1667, 0.8333, 0.3839], ["Si", 0.0, 0.0, 0.3839], ["Si", 0.1667, 0.3333, 0.3839], ["Si", 0.3333, 0.6667, 0.3839], ["Si", 0.3333, 0.1667, 0.3839], ["Si", 0.5, 0.5, 0.3839], ["Si", 0.6667, 0.8333, 0.3839], ["Si", 0.5, 1.0, 0.3839], ["Si", 0.6667, 0.3333, 0.3839], ["Si", 0.8333, 0.6667, 0.3839], ["Si", 0.8333, 0.1667, 0.3839], ["C", 0.1667, 0.6667, 0.3699], ["C", 0.3333, 0.0, 0.3699], ["C", 0.1667, 0.1667, 0.3699], ["C", 0.3333, 0.5, 0.3699], ["C", 0.5, 0.8333, 0.3699], ["C", 0.5, 0.3333, 0.3699], ["C", 0.6667, 0.6667, 0.3699], ["C", 0.8333, 0.0, 0.3699], ["C", 0.6667, 0.1667, 0.3699], ["C", 0.8333, 0.5, 0.3699], ["C", 0.0, 0.8333, 0.3699], ["C", 0.0, 0.3333, 0.3699], ["H", 0.1667, 0.6667, 0.3462], ["H", 0.3333, 0.0, 0.3462], ["H", 0.1667, 0.1667, 0.3462], ["H", 0.3333, 0.5, 0.3462], ["H", 0.5, 0.8333, 0.3462], ["H", 0.5, 0.3333, 0.3462], ["H", 0.6667, 0.6667, 0.3462], ["H", 0.8333, 0.0, 0.3462], ["H", 0.6667, 0.1667, 0.3462], ["H", 0.8333, 0.5, 0.3462], ["H", 0.0, 0.8333, 0.3462], ["H", 0.0, 0.3333, 0.3462], ["Si", 0.0003, 0.4997, 0.0006], ["Si", 0.1603, 0.8327, 0.9992], ["Si", 0.9961, 0.9959, 0.9995], ["Si", 0.167, 0.3335, 0.9999], ["Si", 0.3333, 0.6644, 0.0004], ["Si", 0.3311, 0.1675, 0.9991], ["Si", 0.5015, 0.5001, 0.0005], ["Si", 0.6673, 0.8341, 0.0006], ["Si", 0.4927, 0.9908, 0.9986], ["Si", 0.6714, 0.3341, 0.9987], ["Si", 0.8325, 0.6675, 0.0016], ["Si", 0.8339, 0.1624, 0.999], ["C", 0.1666, 0.6677, 0.0133], ["C", 0.3305, 0.9997, 0.0124], ["C", 0.1639, 0.165, 0.013], ["C", 0.3338, 0.4982, 0.0142], ["C", 0.4987, 0.8306, 0.0141], ["C", 0.5022, 0.3322, 0.0127], ["C", 0.6649, 0.6659, 0.0141], ["C", 0.8338, 0.9995, 0.0145], ["C", 0.6642, 0.1624, 0.0115], ["C", 0.834, 0.4996, 0.014], ["C", 0.9984, 0.8335, 0.0149], ["C", 0.9993, 0.332, 0.0133], ["Si", 0.1665, 0.6672, 0.0555], ["Si", 0.3326, 1.0, 0.055], ["Si", 0.1657, 0.166, 0.0553], ["Si", 0.3335, 0.4997, 0.0558], ["Si", 0.4997, 0.8328, 0.0557], ["Si", 0.5006, 0.3329, 0.0553], ["Si", 0.666, 0.6665, 0.0559], ["Si", 0.8337, 0.0001, 0.0558], ["Si", 0.6659, 0.1655, 0.0548], ["Si", 0.8335, 0.4998, 0.0558], ["Si", 0.9999, 0.8338, 0.056], ["Si", 0.9998, 0.3326, 0.0555], ["C", 0.1667, 0.5, 0.0696], ["C", 0.3333, 0.8333, 0.0696], ["C", 0.1667, 1.0, 0.0696], ["C", 0.3333, 0.3333, 0.0696], ["C", 0.5, 0.6667, 0.0696], ["C", 0.5, 0.1667, 0.0696], ["C", 0.6667, 0.5, 0.0696], ["C", 0.8333, 0.8333, 0.0696], ["C", 0.6667, 1.0, 0.0696], ["C", 0.8333, 0.3333, 0.0696], ["C", 0.0, 0.6667, 0.0696], ["C", 0.0, 0.1667, 0.0696], ["Si", 0.1667, 0.5, 0.1115], ["Si", 0.3333, 0.8333, 0.1115], ["Si", 0.1667, 1.0, 0.1115], ["Si", 0.3333, 0.3333, 0.1115], ["Si", 0.5, 0.6667, 0.1115], ["Si", 0.5, 0.1667, 0.1115], ["Si", 0.6667, 0.5, 0.1115], ["Si", 0.8333, 0.8333, 0.1115], ["Si", 0.6667, 1.0, 0.1115], ["Si", 0.8333, 0.3333, 0.1115], ["Si", 0.0, 0.6667, 0.1115], ["Si", 0.0, 0.1667, 0.1115], ["C", 0.1667, 0.6667, 0.1255], ["C", 0.3333, 0.0, 0.1255], ["C", 0.1667, 0.1667, 0.1255], ["C", 0.3333, 0.5, 0.1255], ["C", 0.5, 0.8333, 0.1255], ["C", 0.5, 0.3333, 0.1255], ["C", 0.6667, 0.6667, 0.1255], ["C", 0.8333, 0.0, 0.1255], ["C", 0.6667, 0.1667, 0.1255], ["C", 0.8333, 0.5, 0.1255], ["C", 0.0, 0.8333, 0.1255], ["C", 0.0, 0.3333, 0.1255], ["Si", 0.1667, 0.6667, 0.1673], ["Si", 0.3333, 0.0, 0.1673], ["Si", 0.1667, 0.1667, 0.1673], ["Si", 0.3333, 0.5, 0.1673], ["Si", 0.5, 0.8333, 0.1673], ["Si", 0.5, 0.3333, 0.1673], ["Si", 0.6667, 0.6667, 0.1673], ["Si", 0.8333, 0.0, 0.1673], ["Si", 0.6667, 0.1667, 0.1673], ["Si", 0.8333, 0.5, 0.1673], ["Si", 0.0, 0.8333, 0.1673], ["Si", 0.0, 0.3333, 0.1673], ["C", 1.0, 0.5, 0.1811], ["C", 0.1667, 0.8333, 0.1811], ["C", 0.0, 0.0, 0.1811], ["C", 0.1667, 0.3333, 0.1811], ["C", 0.3333, 0.6667, 0.1811], ["C", 0.3333, 0.1667, 0.1811], ["C", 0.5, 0.5, 0.1811], ["C", 0.6667, 0.8333, 0.1811], ["C", 0.5, 1.0, 0.1811], ["C", 0.6667, 0.3333, 0.1811], ["C", 0.8333, 0.6667, 0.1811], ["C", 0.8333, 0.1667, 0.1811], ["Si", 1.0, 0.5, 0.223], ["Si", 0.1667, 0.8333, 0.223], ["Si", 0.0, 0.0, 0.223], ["Si", 0.1667, 0.3333, 0.223], ["Si", 0.3333, 0.6667, 0.223], ["Si", 0.3333, 0.1667, 0.223], ["Si", 0.5, 0.5, 0.223], ["Si", 0.6667, 0.8333, 0.223], ["Si", 0.5, 1.0, 0.223], ["Si", 0.6667, 0.3333, 0.223], ["Si", 0.8333, 0.6667, 0.223], ["Si", 0.8333, 0.1667, 0.223], ["C", 0.1667, 0.6667, 0.237], ["C", 0.3333, 0.0, 0.237], ["C", 0.1667, 0.1667, 0.237], ["C", 0.3333, 0.5, 0.237], ["C", 0.5, 0.8333, 0.237], ["C", 0.5, 0.3333, 0.237], ["C", 0.6667, 0.6667, 0.237], ["C", 0.8333, 0.0, 0.237], ["C", 0.6667, 0.1667, 0.237], ["C", 0.8333, 0.5, 0.237], ["C", 0.0, 0.8333, 0.237], ["C", 0.0, 0.3333, 0.237], ["H", 0.1667, 0.6667, 0.2607], ["H", 0.3333, 0.0, 0.2607], ["H", 0.1667, 0.1667, 0.2607], ["H", 0.3333, 0.5, 0.2607], ["H", 0.5, 0.8333, 0.2607], ["H", 0.5, 0.3333, 0.2607], ["H", 0.6667, 0.6667, 0.2607], ["H", 0.8333, 0.0, 0.2607], ["H", 0.6667, 0.1667, 0.2607], ["H", 0.8333, 0.5, 0.2607], ["H", 0.0, 0.8333, 0.2607], ["H", 0.0, 0.3333, 0.2607], ["O", 0.9813, 0.9796, 0.9625], ["O", 0.1516, 0.2149, 0.73], ["Ta", 0.8232, 0.8451, 0.8213], ["O", 0.439, 0.2711, 0.7729], ["O", 0.9492, 0.925, 0.8511], ["O", 0.9068, 0.1819, 0.8362], ["O", 0.4627, 0.9535, 0.9633], ["O", 0.4531, 0.3184, 0.9073], ["Ta", 0.9747, 0.8052, 0.9365], ["O", 0.4792, 0.7084, 0.6882], ["O", 0.6566, 0.8408, 0.6438], ["O", 0.6267, 0.9495, 0.9187], ["O", 0.8534, 0.1258, 0.75], ["Ta", 0.3093, 0.5414, 0.6727], ["O", 0.697, 0.418, 0.8258], ["O", 0.1827, 0.9973, 0.7675], ["O", 0.1554, 0.834, 0.6409], ["O", 0.3247, 0.651, 0.9642], ["O", 0.2542, 0.1217, 0.8523], ["O", 0.2267, 0.693, 0.9175], ["O", 0.6788, 0.8481, 0.965], ["O", 0.9315, 0.9975, 0.7894], ["O", 0.3312, 0.463, 0.8476], ["Ta", 0.2653, 0.1201, 0.804], ["Dy", 0.2318, 0.4649, 0.8036], ["O", 0.6913, 0.1408, 0.6876], ["O", 0.7749, 0.7432, 0.7525], ["O", 0.3176, 0.9151, 0.8565], ["O", 0.8821, 0.124, 0.9001], ["O", 0.3234, 0.4565, 0.7593], ["Ta", 0.8027, 0.9902, 0.935], ["O", 0.205, 0.2484, 0.8042], ["O", 0.1275, 0.7573, 0.6942], ["Dy", 0.4952, 0.9509, 0.8204], ["O", 0.3002, 0.8351, 0.7741], ["O", 0.1858, 0.5267, 0.7013], ["O", 0.4447, 0.9422, 0.6997], ["O", 0.8369, 0.1647, 0.6413], ["O", 0.4954, 0.5226, 0.6441], ["Dy", 0.6589, 0.6706, 0.6747], ["O", 0.983, 0.4722, 0.6441], ["O", 0.0082, 0.7047, 0.7499], ["O", 0.7227, 0.2992, 0.899], ["O", 0.9184, 0.4161, 0.8549], ["Ta", 0.597, 0.9322, 0.6787], ["O", 0.0102, 0.3345, 0.7853], ["Ta", 0.1468, 0.9195, 0.8635], ["O", 0.3263, 0.1884, 0.9628], ["Ta", 0.8311, 0.2159, 0.8706], ["O", 0.0711, 0.9627, 0.7001], ["O", 0.3982, 0.7112, 0.8227], ["O", 0.2911, 0.4553, 0.9146], ["O", 0.995, 0.4012, 0.9137], ["O", 0.182, 0.3493, 0.9631], ["O", 0.7425, 0.9093, 0.6992], ["Dy", 0.9159, 0.9712, 0.7347], ["O", 0.0042, 0.4942, 0.9636], ["O", 0.8429, 0.8513, 0.9173], ["O", 0.7516, 0.4385, 0.7658], ["O", 0.6382, 0.1029, 0.8574], ["Ta", 0.021, 0.8075, 0.6712], ["O", 0.8435, 0.6864, 0.6435], ["O", 0.4492, 0.751, 0.8875], ["O", 0.6802, 0.1622, 0.7915], ["O", 0.454, 0.1455, 0.8177], ["O", 0.0006, 0.7049, 0.8604], ["Ta", 0.1146, 0.786, 0.7842], ["O", 0.3129, 0.6608, 0.6411], ["Ta", 0.7852, 0.593, 0.7366], ["O", 0.5102, 0.9955, 0.6436], ["O", 0.5875, 0.4808, 0.7246], ["Ta", 0.3646, 0.3507, 0.9382], ["Dy", 0.499, 0.164, 0.6746], ["O", 0.5001, 0.493, 0.9633], ["Ta", 0.8378, 0.4225, 0.93], ["O", 0.8475, 0.6795, 0.6984], ["Dy", 0.1564, 0.1786, 0.676], ["Ta", 0.8703, 0.3132, 0.6721], ["Ta", 0.6195, 0.3019, 0.7921], ["Dy", 0.4816, 0.1761, 0.8748], ["O", 0.0129, 0.9881, 0.6449], ["O", 0.4116, 0.0139, 0.9086], ["O", 0.6798, 0.3251, 0.646], ["Ta", 0.3599, 0.3367, 0.734], ["O", 0.8985, 0.609, 0.9177], ["O", 0.1335, 0.8311, 0.9632], ["O", 0.8423, 0.1515, 0.9627], ["O", 0.6989, 0.9394, 0.8119], ["O", 0.8767, 0.7035, 0.8077], ["Dy", 0.0318, 0.356, 0.733], ["Ta", 0.9122, 0.5615, 0.8334], ["O", 0.1142, 0.9108, 0.9048], ["O", 0.9884, 0.2462, 0.6895], ["Ta", 0.4622, 0.6518, 0.8552], ["O", 0.3507, 0.4002, 0.6941], ["O", 0.0704, 0.6097, 0.8073], ["Ta", 0.8594, 0.1347, 0.7923], ["O", 0.1896, 0.3594, 0.644], ["O", 0.8775, 0.4099, 0.7079], ["O", 0.6536, 0.7021, 0.8432], ["O", 0.3683, 0.1666, 0.7133], ["Dy", 0.2608, 0.9266, 0.7247], ["O", 0.836, 0.6764, 0.9659], ["Ta", 0.4233, 0.867, 0.9242], ["O", 0.1401, 0.9147, 0.8172], ["O", 0.7001, 0.3515, 0.9622], ["O", 0.3317, 0.1662, 0.6455], ["Ta", 0.1757, 0.5154, 0.9349]]}, "definitions": "The barrier for holes is the channel's valence edge less the insulator's, and that for electrons is the insulator's conduction edge less the channel's. By our own rule, the glass's valence edge passes over one filled level for every 20 anions, which in oxides usually puts it 0.2 to 0.7 eV under the highest, and with nitrogen can put it further. Its conduction edge passes over up to as many empty levels that are spread over fewer than ten atoms.", "run_times": ["r²SCAN and HSE06 on the channel's crystal in our DFT code (8 atoms): 8 s on 16 vCPUs (Intel Xeon).", "melt, quench and vibrations of the glass with PET-MAD, 6 runs (96 atoms): 2,187 to 2,338 s each on 4 vCPUs (AMD EPYC).", "r²SCAN relaxation of the glass in our DFT code, 6 runs (96 atoms): 128 to 1,449 s each on 16 vCPUs (AMD EPYC, Intel Xeon).", "levels of the glass in our DFT code, once with HSE06 and twice with dielectric-dependent PBE0, 6 runs (96 atoms): 197 to 603 s each on 16 vCPUs (AMD EPYC, Intel Xeon).", "melt and quench of the insulator on the channel with PET-MAD, 10 runs (276 atoms): 785 to 4,200 s each on 16 vCPUs (AMD EPYC, Intel Xeon).", "r²SCAN relaxation of the stack in our DFT code, 10 runs (372 atoms): 225 to 740 s each on 16 vCPUs (Intel Xeon)."]}